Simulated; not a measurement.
{"formula": "Y2Ir3CuSi4", "space_group": "P-4m2", "property": "electric field gradients and quadrupole couplings", "method": {"name": "r²SCAN", "program": "dft", "known_error": "These runs use's own PAW data, which differ from the ground state's."}, "notes": ["The gradients are for atoms at rest. Vzz is the tensor's principal value of largest size. A coupling is the size of eQVzz/h, for the isotope's tabulated quadrupole moment Q (Stone, IAEA, INDC(NDS)-0833, 2021). A site's number counts its element's sites in the structure's order.", "Spin–orbit coupling is left out, which can move the gradients at and beside Ir. In our tests it moved some heavy elements' by next to nothing, and Bi's in Bi₂Se₃ by over half."], "caution": "Some of these results are doubtful; see the notes after them.", "values": {"sites": {"Y": {"Vzz_1e21_V_per_m2": 4.64, "asymmetry": 0.45}, "Ir1": {"Vzz_1e21_V_per_m2": -12.6, "asymmetry": 0.0, "Vzz_axis": "along c", "isotope": "191Ir", "quadrupole_coupling_size_MHz": 249, "highest_NQR_line_MHz": 125}, "Ir2": {"Vzz_1e21_V_per_m2": -2.62, "asymmetry": 0.32, "Vzz_axis": "at right angles to c", "isotope": "191Ir", "quadrupole_coupling_size_MHz": 51.7, "highest_NQR_line_MHz": 26.3}, "Cu": {"Vzz_1e21_V_per_m2": 3.34, "asymmetry": 0.0, "isotope": "63Cu", "quadrupole_coupling_size_MHz": 17.8, "highest_NQR_line_MHz": 8.88}, "Si1": {"Vzz_1e21_V_per_m2": -1.64, "asymmetry": 0.0}, "Si2": {"Vzz_1e21_V_per_m2": -1.75, "asymmetry": 0.0}, "Si3": {"Vzz_1e21_V_per_m2": 2.29, "asymmetry": 0.16}}}, "structure": {"cell": {"a": 4.087, "c": 9.879}, "sites": [["Y", "2g", 0, 0.5, 0.253], ["Ir", "1a", 0, 0, 0], ["Ir", "2g", 0, 0.5, 0.6286], ["Cu", "1b", 0.5, 0.5, 0], ["Si", "1c", 0.5, 0.5, 0.5], ["Si", "1d", 0, 0, 0.5], ["Si", "2g", 0, 0.5, 0.868]], "relaxed_in": "r²SCAN", "starting_structure": "a calculated one from the Alexandria database"}, "ground_state": {"method": "r²SCAN", "program": "dft", "energy_above_hull_meV_per_atom": 68, "magnetic_order": "none"}, "notes_on_the_results": {"notes": ["At Ir2, a coarser mesh of k-points changes the gradient by 7%.", "By Löwdin's projections in the DFT code, Ir1's d orbitals hold 8.16 electrons, and dxy + dx²−y² − (dxz + dyz)/2 − dz² is −0.13, with z along the axis of Vzz; Ir2's d orbitals hold 8.16 electrons, and dxy + dx²−y² − (dxz + dyz)/2 − dz² is +0.02, with z along the axis of Vzz. These counts move charge from anions to cations, so they compare only between sites with like neighbours, and to about 0.03 electron. A positive imbalance makes Vzz more positive, but uneven p orbitals, which aren't counted, often outweigh it.", "The gradient at Ir1 and Ir2 is less sure than the known error says.", "At Y, Cu, Si1, Si2 and Si3, a coarser mesh of k-points may change the gradient by up to a quarter, or by 0.04 × 10²¹ V/m² where it is small."]}, "run_times": {"this_property": ["r²SCAN single point with electric field gradients (10 atoms, 2,352 k-points): 2.0 min on 4 vCPUs (Intel Xeon).", "r²SCAN single point with electric field gradients on a coarser k-mesh as a check (10 atoms, 1,152 k-points): 73 s on 4 vCPUs (Intel Xeon).", "r²SCAN single point (10 atoms, 576 k-points): 32 s on 4 vCPUs (AMD EPYC).", "Together these used 15 vCPU-minutes."]}}